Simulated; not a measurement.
{"formula": "Gd6Al2GeS14", "space_group": "P3", "property": "electric field gradients and quadrupole couplings", "method": {"name": "r²SCAN", "program": "dft", "known_error": "In our tests on 74 crystals, none a known magnet or with a U, 83 quadrupole couplings lay typically 10% from the measured ones, but small ones can be far off, and in four salts with nearly degenerate d orbitals Fe's Mössbauer splittings were mostly 1.6 to 3 times too large."}, "notes": ["The gradients are for atoms at rest. Vzz is the tensor's principal value of largest size. A coupling is the size of eQVzz/h, for the isotope's tabulated quadrupole moment Q (Stone, IAEA, INDC(NDS)-0833, 2021). A site's number counts its element's sites in the structure's order.", "Spin–orbit coupling is left out, which can move the gradients at and beside Gd. In our tests it moved some heavy elements' by next to nothing, and Bi's in Bi₂Se₃ by over half.", "The gradient at Gd1 and Gd2 is less sure than the known error says: in our tests on three metals, Gd's was 0.4 to 1.6 times the measured one.", "The gradients are those of the magnetic state, whose order, uneven filling of the orbitals or slight distortion can give a site a gradient or an asymmetry that the structure's symmetry forbids. Where it makes a site's atoms differ, the largest is given. An NQR line leaves out the hyperfine field of that order, which would split it.", "The remaining notes are on the crystal's structure and ground state.", "The gap in r²SCAN is typically 20 to 30% too narrow, by our tests.", "r²SCAN can choose the wrong magnetic order, or give one to a crystal that really has none."], "caution": "Some of these results are doubtful; see the notes after them.", "structure": {"cell": {"a": 9.817, "c": 5.939}, "sites": [["Gd", "3d", 0.1103, 0.2983, 0], ["Gd", "3d", 0.4693, 0.4378, 0.5129], ["Al", "1a", 0, 0, 0.5861], ["Al", "1b", "1/3", "2/3", 0.7031], ["Ge", "1c", "2/3", "1/3", 0.0854], ["S", "1a", 0, 0, 0.2139], ["S", "1c", "2/3", "1/3", 0.7169], ["S", "3d", 0.0981, 0.5707, 0.9349], ["S", "3d", 0.185, 0.4265, 0.473], ["S", "3d", 0.2395, 0.1463, 0.7399], ["S", "3d", 0.4318, 0.1848, 0.2399]], "relaxed_in": "r²SCAN", "starting_structure": "a guess, made by putting other elements into another crystal's structure, and relaxing or resizing it with learned potentials"}, "values": {"sites": {"Gd1": {"Vzz_1e21_V_per_m2": -12.5, "asymmetry": 0.79, "isotope": "155Gd", "quadrupole_coupling_size_MHz": 384, "highest_NQR_line_MHz": 211}, "Gd2": {"Vzz_1e21_V_per_m2": -12.1, "asymmetry": 0.87, "isotope": "155Gd", "quadrupole_coupling_size_MHz": 372, "highest_NQR_line_MHz": 208}, "Al1": {"Vzz_1e21_V_per_m2": -0.6, "asymmetry": 0.0, "Vzz_axis": "along c (towards a neighbouring S)", "isotope": "27Al", "quadrupole_coupling_size_MHz": 2.13, "highest_NQR_line_MHz": 0.639}, "Al2": {"Vzz_1e21_V_per_m2": 0.182, "asymmetry": 0.0, "Vzz_axis": "along c", "isotope": "27Al", "quadrupole_coupling_size_MHz": 0.644, "highest_NQR_line_MHz": 0.193}, "Ge": {"Vzz_1e21_V_per_m2": -1.09, "asymmetry": 0.0, "isotope": "73Ge", "quadrupole_coupling_size_MHz": 5.19, "highest_NQR_line_MHz": 0.864}, "S1": {"Vzz_1e21_V_per_m2": 3.11, "asymmetry": 0.0, "isotope": "33S", "quadrupole_coupling_size_MHz": 5.21, "highest_NQR_line_MHz": 2.61}, "S2": {"Vzz_1e21_V_per_m2": 13.9, "asymmetry": 0.0, "isotope": "33S", "quadrupole_coupling_size_MHz": 23.3, "highest_NQR_line_MHz": 11.6}, "S3": {"Vzz_1e21_V_per_m2": 4.14, "asymmetry": 0.54, "isotope": "33S", "quadrupole_coupling_size_MHz": 6.95, "highest_NQR_line_MHz": 3.64}, "S4": {"Vzz_1e21_V_per_m2": 4.99, "asymmetry": 0.41, "isotope": "33S", "quadrupole_coupling_size_MHz": 8.38, "highest_NQR_line_MHz": 4.31}, "S5": {"Vzz_1e21_V_per_m2": 3.44, "asymmetry": 0.34, "isotope": "33S", "quadrupole_coupling_size_MHz": 5.77, "highest_NQR_line_MHz": 2.94}, "S6": {"Vzz_1e21_V_per_m2": 13.1, "asymmetry": 0.07, "isotope": "33S", "quadrupole_coupling_size_MHz": 22.0, "highest_NQR_line_MHz": 11.0}}}, "ground_state": {"method": "r²SCAN", "program": "dft", "energy_above_hull_meV_per_atom": 0, "magnetic_order": "ferrimagnetic", "kind_of_order_is_decided_in_this_method": false}, "notes_on_the_results": {"notes": ["By Löwdin's projections, Al1's p orbital along the axis of Vzz holds 0.57 electrons, and the two across it 0.55 each on average; Al2's p orbital along the axis of Vzz holds 0.56 electrons, and the two across it 0.59 each on average. These counts move charge from anions to cations, so they compare only between sites with like neighbours, and to about 0.03 electron. In our tests an imbalance of under 0.2 electron followed the gradient poorly.", "Where the asymmetry is near 1, Vzz's sign and axis say little.", "The remaining notes are on the crystal's structure and ground state.", "The magnetic order is undecided, since the lowest states are too close to rank with confidence. Its opposed Gd moments are equal, as in an antiferromagnet, and it counts as ferrimagnetic only because no symmetry relates their sites."]}, "run_times": {"this_property": ["r²SCAN single point with electric field gradients (23 atoms, 128 k-points, spin-polarised): 4.0 min on 16 vCPUs (Intel Xeon).", "r²SCAN single point (23 atoms, 128 k-points, spin-polarised): 6.1 min on 16 vCPUs (Intel Xeon).", "Together these used 2.7 vCPU-hours."]}}